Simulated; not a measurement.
{"material": "MgGa₂ on Si(110)", "family": "metallic compounds on silicon and germanium", "design": {"semiconductor": "Si", "face": "(110)", "contact": "MgGa2"}, "name": "MgGa₂ on Si(110)", "semiconductor": "Si", "semiconductor_face": "(110)", "contact": "MgGa2", "contact_structure": "relaxed from COD 1523559", "contact_space_group": "P6_3/mmc", "spin": "none, so any magnetic order is left out", "terminating_element": null, "segregated_element": null, "method": "Periodic cells of alternating semiconductor and contact, each with two interfaces and its own orientation of the contact, which takes the strain. The learned potential PET-MAD chose each cell's endings and arrangement. Our DFT code then relaxed all but the semiconductor's middle in r²SCAN (PAW, 480 eV). A barrier joins r²SCAN's Fermi level to the bulk's HSE06 band edges through the electrostatic potential in that middle, with spin–orbit coupling in the valence edge. It and the interface energy are means of the cell's two interfaces. The interface energy is against the bulk semiconductor and the strained contact, whose strain energy is the learned potential's, at the chemical potentials given, which are in the middle of any range that is left free, and against the pure element for any added atoms. That with no reservoir has each cell at the potentials that favour it least, of those that the two crystals allow. A relaxation has settled once its forces are under 0.12 eV/Å and the next step promises under 0.03 eV, or once they are under 0.35 eV/Å and two steps have gained under 0.03 eV.", "check_against_measurements": {"summary": "This method failed its comparison with measurements on such contacts. Against published barriers of 12 compound contacts on Si and Ge, half of them sputtered nitrides and most with one reading, it was 0.30 eV off (root mean square). The difference between two contacts was 0.36 eV off, which is worse than the 0.26 eV of predicting none, and had the right sign in only 7 of 18 pairs that differ by 0.2 eV or more. Three of the nitrides, including the worst miss, had an amorphous layer at the interface, which the calculation lacks, but it fails without them too. SiGe and interface energies are unchecked. So these values are this method's, and aren't known to be a real contact's.", "properties": {}}, "notes": ["with one cell, the barrier is that of the arrangement found, and another search could give a different one", "every interface is clean and at 0 K; the search lets the outer 3 to 4 Å of each crystal mix, which for a reactive metal can take up most or all of the contact, as that may be only 11 Å thick", "the search is short and can miss the lowest arrangement, and the barriers have no image lowering or band bending", "the k-mesh is shifted to leave out the zone's centre, so states at a band's very edge aren't sampled; a negative barrier means that the Fermi level lies in the band, and its size is rough", "VASP supplied the band edges' small steps from the k-mesh to the true extrema, and the spin–orbit shift"], "electron_barrier_eV": 0.69, "hole_barrier_eV": 0.42, "hse06_band_gap_eV": 1.12, "interface_energy_J_per_m2": 0.87, "interface_energy_with_no_reservoir_J_per_m2": 0.9, "values_are": "means over the cells", "cells_without_a_result": 0, "barrier_standard_error_eV": 0.14, "barrier_standard_error_is": "from the 0.14 eV by which such a contact's cells usually scatter", "chemical_potentials_against_the_elements_eV": {"Si": 0.0, "Mg": -0.22, "Ga": -0.11}, "cells": [{"contact_face": "(0001)", "contact_strains_percent": [3.8, 1.7], "area_angstrom2": 83.7, "formula": "Ga35Mg19Si104", "electron_barrier_eV": 0.69, "hole_barrier_eV": 0.42, "interface_energy_J_per_m2": 0.87, "k_mesh": [4, 4, 1], "largest_force_eV_per_angstrom": 0.035, "relaxation_settled": true, "thickest_mixed_layer_angstrom": 0.0, "contact_atoms": 54, "contact_atoms_over_3.6_angstrom_from_the_semiconductors": 39, "structure_from_the_learned_potential": {"lattice_angstrom": [[-7.693, 0.0, 0.0], [-3.846, -10.879, 0.0], [-0.156, 2.13, 38.265]], "species": ["Ga", "Ga", "Ga", "Ga", "Ga", "Ga", "Ga", "Mg", "Mg", "Mg", "Ga", "Mg", "Si", "Si", "Si", "Si", "Si", "Si", "Si", "Si", "Si", "Si", "Si", "Si", "Si", "Si", "Si", "Si", "Si", "Si", "Si", "Si", "Si", "Si", "Si", "Si", "Si", "Si", "Si", "Si", "Si", "Si", "Si", "Si", "Si", "Si", "Si", "Si", "Si", "Si", "Si", "Si", "Si", "Si", "Si", "Si", "Si", "Si", "Si", "Si", "Si", "Si", "Si", "Si", "Si", "Si", "Si", "Si", "Si", "Si", "Si", "Si", "Si", "Si", "Si", "Si", "Si", "Si", "Si", "Si", "Si", "Si", "Si", "Si", "Si", "Si", "Si", "Si", "Si", "Si", "Si", "Si", "Si", "Si", "Si", "Si", "Si", "Si", "Si", "Si", "Si", "Si", "Si", "Si", "Si", "Si", "Si", "Si", "Si", "Si", "Si", "Si", "Si", "Si", "Si", "Si", "Mg", "Mg", "Mg", "Mg", "Ga", "Ga", "Mg", "Ga", "Ga", "Ga", "Ga", "Ga", "Ga", "Ga", "Ga", "Ga", "Mg", "Mg", "Mg", "Mg", "Mg", "Ga", "Ga", "Ga", "Ga", "Ga", "Ga", "Ga", "Ga", "Ga", "Ga", "Ga", "Mg", "Mg", "Mg", "Mg", "Mg", "Ga", "Ga", "Ga", "Ga", "Ga"], "cartesian_positions_angstrom": [[-9.882, -6.879, -16.303], [-5.89, -8.998, -16.338], [-1.878, -2.334, -16.037], [-5.856, -4.69, -15.837], [-5.791, -0.307, -15.215], [-5.09, -8.97, -13.779], [-2.344, -3.547, -13.787], [-9.776, -6.43, -13.622], [-4.643, -4.803, -13.237], [-7.838, -9.99, -13.285], [-10.768, -10.314, -13.085], [-7.546, -4.302, -12.924], [-7.795, -6.757, -11.654], [-3.826, -1.234, -11.667], [-1.834, -2.507, -11.619], [-5.869, -8.144, -11.614], [-5.682, -2.764, -11.587], [-7.51, -1.242, -11.536], [-3.899, -6.812, -11.552], [-9.708, -8.319, -11.575], [-1.898, -4.007, -9.722], [-7.707, -5.436, -9.663], [-5.786, -9.526, -9.67], [-3.809, -5.423, -9.64], [-5.751, -4.078, -9.631], [-3.848, -0.034, -9.626], [-7.676, 0.014, -9.568], [-9.598, -9.525, -9.555], [-1.922, -2.723, -7.721], [-5.758, -8.142, -7.739], [-7.681, -6.774, -7.711], [-3.827, -6.775, -7.703], [-5.774, -2.73, -7.691], [-3.848, -1.37, -7.692], [-7.695, -1.362, -7.667], [-9.6, -8.131, -7.673], [-9.607, -9.519, -5.766], [-5.767, -9.501, -5.792], [-5.766, -4.079, -5.764], [-1.918, -4.078, -5.785], [-7.686, -5.436, -5.771], [-3.844, -5.435, -5.765], [-3.838, 0.0, -5.772], [-0.002, 0.01, -5.759], [-7.693, -6.8, -3.846], [-3.846, -6.8, -3.846], [-3.846, -1.36, -3.846], [-7.693, -1.36, -3.846], [-5.77, -2.72, -3.846], [-1.923, -2.72, -3.846], [-5.77, -8.159, -3.846], [-9.616, -8.159, -3.846], [-5.77, -4.08, -1.923], [-1.923, -4.08, -1.923], [-5.77, -9.519, -1.923], [-9.616, -9.519, -1.923], [-3.846, 0.0, -1.923], [0.0, 0.0, -1.923], [-3.846, -5.44, -1.923], [-7.693, -5.44, -1.923], [-3.846, -1.36, 0.0], [-7.693, -1.36, 0.0], [-3.846, -6.8, 0.0], [-7.693, -6.8, 0.0], [-5.77, -8.159, 0.0], [-9.616, -8.159, 0.0], [-1.923, -2.72, 0.0], [-5.77, -2.72, 0.0], [-5.77, -9.519, 1.923], [-9.616, -9.519, 1.923], [-1.923, -4.08, 1.923], [-5.77, -4.08, 1.923], [-3.846, -5.44, 1.923], [-7.693, -5.44, 1.923], [0.0, 0.0, 1.923], [-3.846, 0.0, 1.923], [-3.846, -6.8, 3.846], [-7.693, -6.8, 3.846], [-7.693, -1.36, 3.846], [-3.846, -1.36, 3.846], [-1.923, -2.72, 3.846], [-5.77, -2.72, 3.846], [-9.616, -8.159, 3.846], [-5.77, -8.159, 3.846], [-1.924, -4.081, 5.77], [-5.774, -4.08, 5.77], [-9.617, -9.523, 5.775], [-5.774, -9.522, 5.774], [-0.003, -0.007, 5.779], [-3.851, -0.01, 5.776], [-7.697, -5.441, 5.775], [-3.85, -5.435, 5.764], [-3.851, -1.376, 7.701], [-5.773, -8.144, 7.691], [-9.625, -8.155, 7.698], [-7.702, -1.383, 7.701], [-3.846, -6.793, 7.686], [-5.775, -2.747, 7.713], [-1.933, -2.741, 7.708], [-7.704, -6.789, 7.713], [-7.705, -10.845, 9.589], [-3.865, -10.867, 9.601], [-9.634, -9.518, 9.624], [-5.782, -9.482, 9.629], [-5.759, -4.15, 9.626], [-3.829, -5.513, 9.663], [-1.94, -4.077, 9.66], [-7.726, -5.475, 9.685], [-5.685, -2.697, 11.468], [-3.837, -1.17, 11.593], [-7.659, -1.296, 11.569], [-5.792, -8.192, 11.622], [-1.989, -2.642, 11.553], [-7.798, -6.89, 11.606], [-3.824, -6.825, 11.652], [-9.677, -8.344, 11.663], [-3.095, -4.718, 13.055], [-4.142, -9.781, 13.128], [-7.319, -9.734, 13.328], [-5.697, -0.871, 13.551], [-5.823, -3.939, 13.598], [-7.74, -5.522, 13.585], [-8.381, -2.713, 13.848], [-4.428, -4.776, 15.689], [-1.845, -0.454, 15.342], [-9.632, -9.192, 15.122], [-5.695, -6.957, 15.925], [-1.779, -4.787, 15.545], [-5.862, -2.546, 15.788], [-4.366, -0.365, 16.041], [-8.208, -7.097, 15.518], [-4.435, -9.142, 15.943], [-3.29, -2.628, 17.33], [-6.995, -0.346, 17.371], [-7.254, -8.967, 17.464], [-2.848, -6.936, 17.244], [-7.439, -5.024, 17.537], [-8.366, -2.564, 16.498], [-1.992, -0.223, 19.581], [-9.755, -9.161, 19.158], [-5.863, -6.896, 19.191], [-2.254, -4.73, 19.358], [-5.969, -2.502, 19.577], [-4.519, -0.431, 18.83], [-4.572, -9.061, 18.652], [-8.482, -6.963, 19.434], [-4.752, -4.659, 18.602], [-8.54, -2.481, 19.042], [-3.425, -2.39, 20.904], [-7.031, -0.137, 21.106], [-7.625, -9.253, 21.082], [-3.425, -7.231, 20.858], [-7.309, -4.572, 20.937], [-4.573, -0.448, 23.054], [-4.76, -8.923, 22.878], [-8.592, -6.846, 22.285], [-4.765, -4.808, 22.932], [-8.629, -2.529, 22.66]]}, "structure_relaxed_in_r2scan": {"lattice_angstrom": [[-7.693, 0.0, 0.0], [-3.846, -10.879, 0.0], [-0.097, 2.119, 38.27]], "species": ["Ga", "Ga", "Ga", "Ga", "Ga", "Ga", "Ga", "Mg", "Mg", "Mg", "Ga", "Mg", "Si", "Si", "Si", "Si", "Si", "Si", "Si", "Si", "Si", "Si", "Si", "Si", "Si", "Si", "Si", "Si", "Si", "Si", "Si", "Si", "Si", "Si", "Si", "Si", "Si", "Si", "Si", "Si", "Si", "Si", "Si", "Si", "Si", "Si", "Si", "Si", "Si", "Si", "Si", "Si", "Si", "Si", "Si", "Si", "Si", "Si", "Si", "Si", "Si", "Si", "Si", "Si", "Si", "Si", "Si", "Si", "Si", "Si", "Si", "Si", "Si", "Si", "Si", "Si", "Si", "Si", "Si", "Si", "Si", "Si", "Si", "Si", "Si", "Si", "Si", "Si", "Si", "Si", "Si", "Si", "Si", "Si", "Si", "Si", "Si", "Si", "Si", "Si", "Si", "Si", "Si", "Si", "Si", "Si", "Si", "Si", "Si", "Si", "Si", "Si", "Si", "Si", "Si", "Si", "Mg", "Mg", "Mg", "Mg", "Ga", "Ga", "Mg", "Ga", "Ga", "Ga", "Ga", "Ga", "Ga", "Ga", "Ga", "Ga", "Mg", "Mg", "Mg", "Mg", "Mg", "Ga", "Ga", "Ga", "Ga", "Ga", "Ga", "Ga", "Ga", "Ga", "Ga", "Ga", "Mg", "Mg", "Mg", "Mg", "Mg", "Ga", "Ga", "Ga", "Ga", "Ga"], "cartesian_positions_angstrom": [[-9.812, -6.838, -16.303], [-5.962, -9.018, -16.332], [-1.922, -2.344, -16.086], [-5.891, -4.665, -15.885], [-5.818, -0.267, -15.301], [-5.135, -8.963, -13.816], [-2.372, -3.579, -13.776], [-9.746, -6.452, -13.624], [-4.679, -4.822, -13.279], [-7.822, -10.031, -13.187], [-10.78, -10.312, -13.114], [-7.593, -4.303, -12.868], [-7.804, -6.782, -11.646], [-3.831, -1.277, -11.643], [-1.832, -2.522, -11.611], [-5.87, -8.138, -11.616], [-5.678, -2.782, -11.592], [-7.508, -1.263, -11.556], [-3.904, -6.801, -11.551], [-9.734, -8.325, -11.575], [-1.885, -4.015, -9.709], [-7.714, -5.462, -9.651], [-5.791, -9.542, -9.684], [-3.806, -5.41, -9.642], [-5.768, -4.09, -9.633], [-3.862, -0.045, -9.626], [-7.676, 0.0, -9.582], [-9.612, -9.529, -9.554], [-1.924, -2.728, -7.719], [-5.758, -8.154, -7.751], [-7.682, -6.785, -7.701], [-3.831, -6.778, -7.711], [-5.777, -2.733, -7.698], [-3.851, -1.371, -7.688], [-7.701, -1.367, -7.674], [-9.603, -8.135, -7.674], [-9.611, -9.521, -5.768], [-5.767, -9.503, -5.796], [-5.769, -4.079, -5.768], [-1.924, -4.083, -5.783], [-7.688, -5.438, -5.77], [-3.849, -5.441, -5.771], [-3.839, -0.001, -5.773], [-0.002, 0.005, -5.765], [-7.693, -6.8, -3.846], [-3.846, -6.8, -3.846], [-3.846, -1.36, -3.846], [-7.693, -1.36, -3.846], [-5.77, -2.72, -3.846], [-1.923, -2.72, -3.846], [-5.77, -8.159, -3.846], [-9.616, -8.159, -3.846], [-5.77, -4.08, -1.923], [-1.923, -4.08, -1.923], [-5.77, -9.519, -1.923], [-9.616, -9.519, -1.923], [-3.846, 0.0, -1.923], [0.0, 0.0, -1.923], [-3.846, -5.44, -1.923], [-7.693, -5.44, -1.923], [-3.846, -1.36, 0.0], [-7.693, -1.36, 0.0], [-3.846, -6.8, 0.0], [-7.693, -6.8, 0.0], [-5.77, -8.159, 0.0], [-9.616, -8.159, 0.0], [-1.923, -2.72, 0.0], [-5.77, -2.72, 0.0], [-5.77, -9.519, 1.923], [-9.616, -9.519, 1.923], [-1.923, -4.08, 1.923], [-5.77, -4.08, 1.923], [-3.846, -5.44, 1.923], [-7.693, -5.44, 1.923], [0.0, 0.0, 1.923], [-3.846, 0.0, 1.923], [-3.846, -6.8, 3.846], [-7.693, -6.8, 3.846], [-7.693, -1.36, 3.846], [-3.846, -1.36, 3.846], [-1.923, -2.72, 3.846], [-5.77, -2.72, 3.846], [-9.616, -8.159, 3.846], [-5.77, -8.159, 3.846], [-1.927, -4.088, 5.768], [-5.777, -4.089, 5.771], [-9.616, -9.527, 5.788], [-5.776, -9.527, 5.776], [-0.002, -0.014, 5.781], [-3.852, -0.017, 5.775], [-7.7, -5.451, 5.786], [-3.85, -5.443, 5.769], [-3.857, -1.39, 7.695], [-5.774, -8.153, 7.692], [-9.629, -8.166, 7.723], [-7.706, -1.4, 7.7], [-3.845, -6.804, 7.69], [-5.777, -2.77, 7.72], [-1.938, -2.761, 7.71], [-7.71, -6.799, 7.734], [-7.715, -10.86, 9.572], [-3.871, -10.879, 9.587], [-9.64, -9.532, 9.66], [-5.791, -9.492, 9.62], [-5.755, -4.192, 9.631], [-3.823, -5.558, 9.682], [-1.949, -4.097, 9.663], [-7.734, -5.499, 9.721], [-5.682, -2.745, 11.467], [-3.845, -1.2, 11.559], [-7.662, -1.335, 11.531], [-5.801, -8.202, 11.61], [-2.004, -2.666, 11.558], [-7.795, -6.905, 11.674], [-3.844, -6.835, 11.713], [-9.683, -8.337, 11.719], [-3.062, -4.725, 13.091], [-4.238, -9.844, 13.106], [-7.294, -9.838, 13.255], [-5.726, -0.861, 13.469], [-5.816, -3.984, 13.618], [-7.77, -5.556, 13.686], [-8.369, -2.744, 13.822], [-4.423, -4.639, 15.78], [-1.915, -0.376, 15.345], [-9.684, -9.036, 14.921], [-5.786, -6.81, 15.403], [-1.798, -4.713, 15.562], [-5.902, -2.446, 15.704], [-4.472, -0.282, 15.937], [-8.36, -7.013, 15.855], [-4.49, -9.045, 15.842], [-3.336, -2.421, 17.44], [-7.04, -0.281, 17.42], [-7.021, -9.1, 17.342], [-3.194, -6.763, 17.241], [-7.069, -4.733, 17.344], [-8.431, -2.472, 16.444], [-1.988, -0.184, 19.507], [-9.74, -8.984, 19.29], [-5.865, -6.838, 19.312], [-2.06, -4.733, 19.343], [-5.907, -2.385, 19.598], [-4.564, -0.244, 18.842], [-4.498, -8.96, 18.644], [-8.389, -6.901, 18.651], [-4.577, -4.594, 18.704], [-8.461, -2.439, 18.984], [-3.341, -2.407, 20.82], [-7.062, -0.101, 21.089], [-7.56, -9.154, 21.028], [-3.366, -7.167, 20.944], [-7.221, -4.582, 20.809], [-4.539, -0.455, 23.028], [-4.766, -8.953, 22.911], [-8.533, -6.784, 22.551], [-4.717, -4.798, 22.856], [-8.574, -2.525, 22.71]]}}], "run_times": ["structure search with the learned potential PET-MAD (158 atoms): 574 s on 16 vCPUs (Intel Xeon).", "r²SCAN relaxation in our DFT code (158 atoms): 467 s on 16 vCPUs (Intel Xeon).", "r²SCAN single point in our DFT code (158 atoms): 986 s on 16 vCPUs (Intel Xeon)."]}